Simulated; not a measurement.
{"formula": "AgGaSiSe4", "space_group": "I-4", "property": "electronic permittivity and Born charges", "method": {"name": "HSE06 perturbation theory, with the ions held, on the structure from r²SCAN+rVV10", "program": "dft", "known_error": "In our tests of HSE06 on 19 crystals without moments, the electronic permittivity was typically 2% from the measured one, and at worst 35% too low."}, "notes": ["The indices and the reflectance, at normal incidence, hold well below the gap and above the vibrations, and the polarisability is by Clausius and Mossotti's relation. A single permittivity is a mean over directions, and the single index and the reflectance follow from the mean electronic permittivity. The principal indices are listed lowest first, and the birefringence is their spread.", "Tensors have x along a and y in the plane of a and b, and a Born tensor is that of the atom at its site's listed position, with a row for each direction of the field.", "The structure's stability wasn't tested in HSE06.", "The remaining notes are on the crystal's structure and ground state.", "r²SCAN+rVV10 puts Cu's and Ag's filled d levels too high, so such a compound's gap is typically 0.6 to 1.1 eV too narrow, and can close."], "values": {"electronic_permittivity": 6.58, "refractive_index": 2.56, "principal_refractive_indices": [2.561, 2.567, 2.567], "birefringence": 0.006, "reflectance_below_the_gap": 0.193, "electronic_polarisability_Å3_per_formula_unit": 26.3, "electronic_permittivity_tensor": [[6.59, 0, 0], [0, 6.59, 0], [0, 0, 6.56]], "born_charges_e": [{"site": "Ag", "mean": 1.06, "tensor": [[1.22, -0.07, 0], [0.07, 1.22, 0], [0, 0, 0.75]]}, {"site": "Ga", "mean": 2.75, "tensor": [[2.66, -0.47, 0], [0.47, 2.66, 0], [0, 0, 2.95]]}, {"site": "Si", "mean": 2.72, "tensor": [[2.64, 0.92, 0], [-0.92, 2.64, 0], [0, 0, 2.89]]}, {"site": "Se", "mean": -1.63, "tensor": [[-1.96, -0.33, -0.7], [-0.14, -1.29, 0.01], [-0.64, 0.17, -1.65]]}]}, "structure": {"cell": {"a": 5.749, "c": 10.253}, "sites": [["Ag", "2a", 0, 0, 0], ["Ga", "2c", 0, 0.5, 0.25], ["Si", "2b", 0, 0, 0.5], ["Se", "8g", 0.2146, 0.2336, 0.6346]], "relaxed_in": "r²SCAN+rVV10", "starting_structure": "a guess, made by putting other elements into a structure that a learned potential had relaxed, and scaling its cell"}, "ground_state": {"method": "r²SCAN+rVV10", "program": "dft", "energy_above_hull_meV_per_atom": 0, "magnetic_order": "none"}, "run_times": {"this_property": ["HSE06 single point (7 atoms, 3×3×3 k-mesh): 9 s on 16 vCPUs (AMD EPYC).", "HSE06 DFPT permittivity and Born charges with their ground state (7 atoms, 3×3×3 k-mesh, further k-points of its own for the field's response): 84 s on 16 vCPUs (AMD EPYC).", "Together these used 25 vCPU-minutes."]}}